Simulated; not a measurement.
{"formula": "ZrPTe", "space_group": "Immm", "property": "plasma frequency and Fermi velocity", "method": {"name": "r²SCAN", "program": "The DFT code and BoltzTraP2 26.3.1", "known_error": "In our tests on 28 metals, its plasma frequencies missed the measured ones by 13% in the median and were mostly too high, most of all in the magnets Fe and FeSn, at 1.7 and 2.6 times the measured."}, "notes": ["BoltzTraP2 interpolated the bands from 13543 irreducible k-points. The sums over the Fermi surface are at 300 K, without spin–orbit coupling. The plasma frequency is Drude's, unscreened. All electrons are taken to have one mean free path λ, which isn't calculated. Correlations that make electrons heavier are left out."], "caution": "Some of these results are doubtful; see the notes after them.", "values": {"plasma_frequency_eV": 0.89, "rms_fermi_velocity_1e5_m_per_s": 3.36, "resistivity_times_mean_free_path_1e-16_ohm_m2": 221, "lowest_plasma_frequency_eV": 0.84, "highest_plasma_frequency_eV": 0.98, "resistivity_times_mean_free_path_along_best_axis_1e-16_ohm_m2": 198, "resistivity_times_mean_free_path_along_worst_axis_1e-16_ohm_m2": 240}, "structure": {"cell": {"a": 3.687, "b": 5.722, "c": 13.287}, "sites": [["Zr", "4i", 0, 0, 0.3772], ["P", "4g", 0, 0.3063, 0], ["Te", "4j", 0.5, 0, 0.2013]], "relaxed_in": "r²SCAN", "starting_structure": "a calculated one from the Alexandria database"}, "ground_state": {"method": "r²SCAN", "program": "dft", "energy_above_hull_meV_per_atom": 19, "magnetic_order": "none"}, "notes_on_the_results": {"notes": ["The plasma frequency is 0.98 eV along a, 0.85 along c and 0.84 along b, with a root mean square of 0.89. On their own k-mesh, these sums have 0.063 states per eV and atom at the Fermi level.", "The resistivity times λ is 198 × 10⁻¹⁶ Ω m² along a, 229 along b and 240 along c, with a harmonic mean of 221.", "These figures aren't quite converged: between the two densest k-meshes that were used, the lowest, the middle and the highest plasma frequency differ by 0.01, 0.04 and 0.06 eV, and their root mean square by 4%.", "In this method it has few carriers, whose number rests on a slight overlap of the bands, so these figures are only rough.", "The remaining notes are on the crystal's structure and ground state.", "The ground state's bands, in r²SCAN, touch or overlap only slightly, and that functional can close a real gap."]}, "run_times": {"this_property": ["r²SCAN single point with band energies (6 atoms, 432 k-points, bands at 100 k-points): 15 s on 4 vCPUs (AMD EPYC).", "r²SCAN single point with band energies, 15 runs (6 atoms, 432 k-points): from 4 s (bands at 320 k-points) to 30 s (bands at 2,708 k-points) on 16 vCPUs, summing to 4.4 min.", "BoltzTraP2, band interpolation and Boltzmann transport, 4 runs (6 atoms, 3 bands): from 2 s (100 irreducible k-points) to 18 s (1,776 irreducible k-points) on 4 vCPUs (AMD EPYC), summing to 26 s.", "BoltzTraP2, band interpolation and Boltzmann transport, 2 runs (6 atoms, 3 bands): 98 s (4,847 irreducible k-points) and 11 min (13,543 irreducible k-points) on 32 vCPUs.", "Together these used 7.9 vCPU-hours."]}}